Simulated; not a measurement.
{"formula": "Fe2TiV3(PO4)6", "space_group": "P1", "property": "magnetic ground state among collinear orders", "method": {"name": "r²SCAN+U (U = 2.5 eV on Fe, 1.4 eV on Ti and 1 eV on V)", "program": "dft", "known_error": "On oxides and halides with a U in our tests, it told rightly whether a magnet has a net moment or is an antiferromagnet in 158 of 184, missed measured ordered moments by 0.3 μB on average, and gave an order to 10 of 11 that really have none. Its competing phases and elements may have used any of our builds. Put on one zero, their energies agreed within 0.13 meV per atom in nine of ten, but about one magnetic run in fifty ended in another state."}, "notes": ["The moments are spins alone, and a site's is that within a sphere whose radius is about 0.4 of its atom's shortest bond.", "A label such as Fe1 counts that element's sites, in the structure's order.", "In our tests on oxides, the gap in r²SCAN with a U missed measured ones by 0.5 eV on average, and was about as often too wide as too narrow.", "With a U, an order of the d orbitals can distort a crystal far more than it really does."], "caution": "Some of these results are doubtful; see the notes after them.", "values": {"magnetic_order": "ferromagnetic", "kind_of_order_is_decided_in_this_method": false, "net_moment_μB_per_formula_unit": 13.0, "magnetisation_T": 0.35, "site_moments_μB": {"Fe1": 3.56, "Fe2": 3.54, "V3": 1.51, "V2": 1.47, "V1": 0.89}, "list_of_orders": [{"order": "parallel spins", "energy_meV_per_magnetic_atom": 0}, {"order": "spins opposed in none of the Fe2–V3 pairs at 2.90 Å, all of the Fe2–V1 pairs at 4.94 Å, half of the Fe1–V2 pairs at 4.95 Å and half of the Fe1–V3 pairs at 4.96 Å", "energy_meV_per_magnetic_atom": 0.7}, {"order": "spins opposed in none of the Fe2–V3 pairs at 2.90 Å, half of the Fe2–V1 pairs at 4.94 Å, 1/4 of the Fe1–V2 pairs at 4.95 Å and 1/4 of the Fe1–V3 pairs at 4.96 Å", "energy_meV_per_magnetic_atom": 0.9}, {"order": "spins opposed in all of the Fe2–V3 pairs at 2.90 Å, all of the Fe2–V1 pairs at 4.94 Å, none of the Fe1–V2 pairs at 4.95 Å and none of the Fe1–V3 pairs at 4.96 Å", "energy_meV_per_magnetic_atom": 0.9}, {"order": "Fe opposed to V (spins opposed in all of the Fe2–V3 pairs at 2.90 Å, all of the Fe2–V1 pairs at 4.94 Å, all of the Fe1–V2 pairs at 4.95 Å and all of the Fe1–V3 pairs at 4.96 Å)", "energy_meV_per_magnetic_atom": 3.5}]}, "structure": {"cell": {"a": 8.423, "b": 8.449, "c": 8.529, "alpha": 60.46, "beta": 60.75, "gamma": 60.87}, "sites": [["Fe", "1a", 0, 0, 0], ["Fe", "1a", 0.4984, 0.5009, 0.4985], ["Ti", "1a", 0.8538, 0.8573, 0.8534], ["V", "1a", 0.1444, 0.144, 0.1429], ["V", "1a", 0.3554, 0.3608, 0.3597], ["V", "1a", 0.6403, 0.6399, 0.6392], ["P", "1a", 0.0406, 0.4558, 0.7513], ["P", "1a", 0.2489, 0.9609, 0.5412], ["P", "1a", 0.4537, 0.7503, 0.041], ["P", "1a", 0.5402, 0.2506, 0.9582], ["P", "1a", 0.7494, 0.0417, 0.4535], ["P", "1a", 0.9575, 0.5421, 0.2484], ["O", "1a", 0.006, 0.3842, 0.1761], ["O", "1a", 0.059, 0.2581, 0.9147], ["O", "1a", 0.0842, 0.9415, 0.7359], ["O", "1a", 0.112, 0.5055, 0.3157], ["O", "1a", 0.1796, 0.0094, 0.3815], ["O", "1a", 0.2373, 0.4485, 0.5937], ["O", "1a", 0.256, 0.9121, 0.0677], ["O", "1a", 0.3116, 0.1169, 0.5096], ["O", "1a", 0.3808, 0.1792, 0.0005], ["O", "1a", 0.4076, 0.7641, 0.5526], ["O", "1a", 0.4462, 0.5876, 0.2354], ["O", "1a", 0.4889, 0.6951, 0.882], ["O", "1a", 0.5011, 0.3086, 0.1166], ["O", "1a", 0.5485, 0.4124, 0.7634], ["O", "1a", 0.5903, 0.2374, 0.4433], ["O", "1a", 0.6148, 0.8195, 0.9963], ["O", "1a", 0.6913, 0.883, 0.4845], ["O", "1a", 0.7388, 0.0897, 0.9339], ["O", "1a", 0.7601, 0.5503, 0.4055], ["O", "1a", 0.8159, 0.9905, 0.6169], ["O", "1a", 0.8842, 0.4915, 0.6875], ["O", "1a", 0.9155, 0.0634, 0.2603], ["O", "1a", 0.9413, 0.7407, 0.0857], ["O", "1a", 0.9901, 0.6162, 0.8214]], "relaxed_in": "r²SCAN+U (U = 2.5 eV on Fe, 1.4 eV on Ti and 1 eV on V)", "starting_structure": "a calculated one from the Materials Project"}, "ground_state": {"method": "r²SCAN+U", "program": "dft", "energy_above_hull_meV_per_atom": 18}, "notes_on_the_results": {"notes": ["By their coarse meshes of k-points, the list's energies can be several meV off.", "The crystal's relaxation began in space group R3 with 36 atoms in the primitive cell, and didn't keep that symmetry.", "The magnetic order is undecided, since the lowest states are too close to rank with confidence. The values are for one of them.", "This is the lowest state found from 71 collinear starts. The list's distances and energies, per Fe or V atom, are from rougher runs with fewer k-points, on the structure relaxed from parallel spins. In the rougher runs, an opposed order at +3.7 meV per Fe or V atom has a gap in r²SCAN+U that is 0.11 eV wider than parallel spins'. The list leaves out further states, from +1.1 up.", "The electrons with a U may settle in several states, and this is the lowest that a search found in this cell. The orbitals with a U have less symmetry than the starting structure, and the atoms were free to follow. A run that starts from free atoms' orbitals, with high parallel spins, ends instead in a metal. That lies 15 meV per atom above the lowest state that a search of the orbitals finds, with both on a starting guess that a learned potential had relaxed and DFT hadn't."]}}